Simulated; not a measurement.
{"formula": "MnIr3Zn2", "space_group": "Cmmm", "property": "magnetic moments under pressure", "method": {"name": "r²SCAN, from cells of slightly less and more volume with the shape and atoms relaxed, at 0 K", "program": "dft", "known_error": "In our tests of r²SCAN on three strongly magnetic metals, the net moment's fall with pressure was within 12% of the measured one in two of them, but three times too small in YFe₂, and in 29 crystals whose d ln m/d ln V was 1 or more, another meta-GGA found no magnetic order in half, and typically differed by a factor of two in the rest."}, "notes": ["The values leave out spin–orbit coupling.", "The remaining notes are on the crystal's structure and ground state.", "r²SCAN can give a metal moments that are too large, or that the real one lacks, and can choose the wrong order."], "structure": {"cell": {"a": 4.255, "b": 12.753, "c": 5.983}, "sites": [["Mn", "4i", 0, 0.1647, 0], ["Ir", "4k", 0, 0, 0.2488], ["Ir", "8n", 0, 0.3315, 0.2478], ["Zn", "2b", 0.5, 0, 0], ["Zn", "2c", 0.5, 0, 0.5], ["Zn", "4j", 0, 0.1664, 0.5]], "relaxed_in": "r²SCAN", "starting_structure": "a calculated one from the Alexandria database"}, "values": {"log_moment_slope_with_log_volume": 0.88, "hydrostatic_bulk_modulus_GPa": 232}, "ground_state": {"method": "r²SCAN", "program": "dft", "energy_above_hull_meV_per_atom": 25, "magnetic_order": "antiferromagnetic"}, "notes_on_the_results": {"notes": ["With 2% less and more volume (steps of 0.02 in ln V), and the shape and atoms relaxed, in the same magnetic order, the pressure changes by +4.88 and −4.41 GPa, which is a bulk modulus of 232 GPa. Each 1% of volume changes a by 0.33%, b by 0.34% and c by 0.33%.", "The integral of the spin density's size, which is 0.69 μB per atom, changes by −1.77% when squeezed and by +1.77% when stretched, so d ln m/d ln V is 0.88."]}, "run_times": {"this_property": ["r²SCAN relaxation in a fixed cell, 8 runs (24 atoms, 288 k-points, spin-polarised): from 78 s to 4.2 min (both of those: 3 steps) on 16 vCPUs (Intel Xeon), summing to 19 min."]}}